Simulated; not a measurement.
{"formula": "YMgIn", "space_group": "P-62m", "property": "barrier to an atom's migration", "of": {"atom": "In", "mechanism": "interstitial", "path": "the easiest that leads in all three directions"}, "method": {"name": "r²SCAN in a supercell, on paths from nudged elastic bands in the learned potential PET-MAD", "program": "The DFT code, with UPET 0.3.1 and ASE 3.30 for the paths", "known_error": ""}, "notes": ["The barrier is the least energy, above the lowest form of one isolated interstitial, at which the hops that were found join into one network in three directions. The energy to make the interstitial, its binding to other defects, and zero-point motion are left out.", "The supercell has 54 atoms and repeats every 12.0 Å, with the crystal's lattice held. The interstitial is neutral, since the crystal is a metal.", "The potential's own figures, the hops' lengths and the size corrections come from structures that the learned potential PET-MAD relaxed and DFT didn't. The potential was trained on r²SCAN.", "Each energy has its own size correction, for the strain between the defect and its periodic copies, which the potential finds in a cell of 324 atoms.", "An element's sites are numbered in the order in which the structure lists them.", "The search follows a limited number of forms and hops, and can miss a lower path.", "Fixed settings of the search for hops, unless a run says otherwise: BFGS relaxes the defect's forms to 0.015 eV/Å or for 150 steps, whichever comes first. Each hop is first relaxed halfway along, in up to 5 of the roomiest ways past the atoms in between. Only hops that may bear on a barrier, and a few more, get a band, by one of those ways. Another way gets one only if its middle lies below that band's top, so a lower way can be missed. A band starts with 5 to 9 images between its ends, and has springs of 1 eV/Å² and the improved tangent. FIRE moves it to 0.3 eV/Å or for 25 steps, and then, with its top image climbing and looser limits for the others, to 0.04 eV/Å or for 80 steps. A band that passes a resting place is split there. A top image that hasn't settled is then moved on its own, by BFGS. A hop is given up if its ends relax to other places, if over 0.12 eV/Å is left on its top image, or if an atom jumps over 2.2 Å between images. In a larger cell BFGS relaxes each form and saddle to 0.01 eV/Å or for 110 steps, with a saddle kept from moving along its unstable mode, or along its band if none is found. It counts as lost there if its fastest atom's distance to one of its 4 nearest neighbours changes by over 0.3 Å. Any band still running 120 minutes into the search is stopped, and so is any relaxation at 180 minutes.", "Fixed settings of the denser bands in PET-MAD: up to 12 hops that still have no saddle, and may decide the easiest path or the barrier that was asked for, get such bands from two starts, and keep the lower. Those have 7 to 35 images between their ends, whatever number the run has set, and springs of 5 eV/Å². FIRE moves them whole for up to 250 steps, and only then do their top images climb, by BFGS. They are given up 220 minutes into the search, and in this potential the search's other two limits on time are 180 minutes longer than usual.", "Fixed settings of DFT's correction of a hop: it takes up to 10 quasi-Newton steps, which start from the potential's force constants and move no atom over 0.2 Å. They end once the next is predicted to change the energy by under 0.02 eV, or 0.06 after the last that is allowed, and that change is added. A saddle whose first forces reach 0.15 eV/Å (rms) is also tested by a step off it, if any step is left."], "structure": {"cell": {"a": 7.523, "c": 4.666}, "sites": [["Y", "3f", 0.4341, 0, 0], ["Mg", "3g", 0.7587, 0, 0.5], ["In", "1a", 0, 0, 0], ["In", "2d", "1/3", "2/3", 0.5]], "relaxed_in": "r²SCAN", "starting_structure": "a calculated one from the Materials Project"}, "values": {"barrier_in_all_three_directions_eV": 1.12, "hops_calculated_in_DFT": [{"between": "form A and form C", "length_Å": 4.25, "saddle_above_the_lowest_form_eV": 1.12}, {"between": "form A and form C", "atoms_move_by_Å": [3.19, 2.33], "saddle_above_the_lowest_form_eV": 1.16}, {"between": "form C and form D", "atoms_move_by_Å": [2.69, 2.33], "saddle_above_the_lowest_form_eV": 1.16}, {"between": "form C and form C", "atoms_move_by_Å": [2.33, 2.33], "saddle_above_the_lowest_form_eV": 1.17}, {"between": "form A and form D", "atoms_move_by_Å": [3.18, 2.69], "saddle_above_the_lowest_form_eV": 1.17}, {"between": "form C and form D", "atoms_move_by_Å": [2.69, 2.33], "saddle_above_the_lowest_form_eV": 1.17}, {"between": "form C and form C", "atoms_move_in_step": false, "atoms_move_by_Å": [3.67, 2.33], "saddle_above_the_lowest_form_eV": 1.17}, {"between": "form C and form D", "length_Å": 3.67, "saddle_above_the_lowest_form_eV": 1.17}, {"between": "form A and form C", "atoms_move_by_Å": [3.18, 2.33], "saddle_above_the_lowest_form_eV": 1.17}, {"between": "form A and form D", "atoms_move_by_Å": [3.18, 2.69], "saddle_above_the_lowest_form_eV": 1.17}, {"between": "form C and form C", "atoms_move_by_Å": [3.67, 2.33], "saddle_above_the_lowest_form_eV": 1.17}, {"between": "form D and form D", "atoms_move_by_Å": [2.69, 2.69], "saddle_above_the_lowest_form_eV": 1.17}], "energy_above_the_lowest_form_eV": {"form A": 0.0, "form B": 0.09}, "neighbours_of_the_moving_atom": {"at_the_limiting_saddle": "2 In at 2.68 Å and 3 Y at 2.73 to 2.88 Å", "nearest_other_atom_there": "Mg at 3.32 Å", "nearest_In_there_had_they_not_moved": "2.34 to 2.38 Å"}, "size_correction_in_the_barrier_eV": -0.03, "by_the_learned_potential_alone": {"barrier_in_all_three_directions_eV": 1.08, "energies_along_the_limiting_hop_without_size_correction_eV": [0.0, 0.19, 0.65, 1.08, 1.11, 1.08, 1.1, 0.72, 0.17, 0.0, 0.33, 0.65, 0.5, 0.31], "limiting_hop_bows_by_Å": 2.4}}, "ground_state": {"method": "r²SCAN", "program": "dft", "energy_above_hull_meV_per_atom": 0, "magnetic_order": "none"}, "notes_on_the_results": {"notes": ["As the potential relaxes it, without DFT, the interstitial can rest in several forms. Form A is at (0.27, 0.27, 0.17), with 2 Mg at 2.64 to 2.99 Å, 3 In at 2.71 to 3.15 Å and 3 Y at 2.87 to 3.06 Å (1 atom of Mg has moved 1.1 Å). Form B, which is 0.09 eV higher, is a pair of In atoms 2.67 Å apart, in place of one on a site of In1. Form C, which is 0.34 eV higher, is at (0.17, 0.31, 0.50), with 2 Mg at 2.65 to 2.85 Å and 3 In at 2.70 to 3.06 Å (1 atom of Mg has moved 1.7 Å). Form D, which is 0.46 eV higher, is at (0.00, 0.29, 0.50), with 2 Mg at 2.65 Å, 4 In at 2.81 to 3.11 Å and 2 Y at 2.92 Å.", "The path passes a resting place that DFT didn't calculate, and that the potential, on a structure that it alone relaxed, puts within 0.03 eV of the lowest form. If DFT had it lower than that form, the barrier would be higher by the difference. For 1 of the other saddles, DFT's energy is that of a structure which the potential relaxed and DFT didn't, since DFT's forces on it were already small. The path also needs 2 other kinds of hop, with lower saddles, which this calculation left to the potential. As the potential relaxes it, the path of the 1.12 eV hop bows 2.4 Å, so there may be other ways between its ends, which weren't followed.", "In the potential, and before any correction for the cell's size, the limiting hop has a resting place on the way, 1.11 eV below the saddle.", "On the potential's interstitial and saddle, r²SCAN found forces of 0.07 eV/Å (rms). Relaxing them in r²SCAN moved atoms by up to 0.14 Å. That took 1 step for the interstitial and 1 step for the saddle.", "Of 40 candidate hops, the potential has a finished band for 26. The search dropped 14 of the 40 beforehand, for lying over about 5 eV halfway or for sliding to another resting place. With no correction for the cell's size, it has the limiting hop's top at 1.11 eV. The lowest hops that this calculation left to the potential are one from form A to form B, in which 2 atoms move together, by 1.36 and 1.17 Å, with its top at 0.10 eV; one from form A to form A, of 1.63 Å along c, at 0.11 eV; one from form C to form D, of 1.19 Å, at 0.48 eV.", "The easiest path, which crosses the crystal along c, takes 0.65 eV, by a calculation that rests partly on structures which only the potential relaxed.", "In the supercell the potential has 0.72 eV for the saddle that limits its own easiest path, and on the same structures, with no atom moved, a second potential, PET-OMat, has 0.59 eV."]}, "run_times": {"this_property": ["The learned potential PET-MAD, relaxations and nudged elastic bands for an interstitial's hops, then single points of the smaller cell in PET-OMat (55 atoms, at least 26 paths, minima and saddles relaxed again with 325 atoms): 2.2 h on 16 vCPUs (AMD EPYC).", "The learned potential PET-MAD, finite-difference Hessian to precondition DFT's steps, 14 runs (55 atoms): 29 to 45 s each on 4 vCPUs, summing to 8.6 min.", "r²SCAN single point, 27 runs (55 atoms, 50 k-points): 58 s to 3.8 min each on 16 vCPUs, summing to 64 min.", "Together these used 53 vCPU-hours."]}}